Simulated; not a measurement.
{"formula": "Sc2AgSn", "space_group": "Fm-3m", "property": "magnetic ground state among collinear orders", "method": {"name": "r²SCAN", "program": "dft", "known_error": "On metals with no moment on V to Ni or in an f shell in our tests, it told rightly whether a magnet has a net moment or is an antiferromagnet in 4 of 7, gave moments to 7 of 18 that have no magnetic order, and made weak magnets' moments several times too large. Its competing phases and elements may have used any of our builds. Put on one zero, their energies agreed within 0.13 meV per atom in nine of ten, but about one magnetic run in fifty ended in another state."}, "notes": ["The moments are spins alone, and a site's is that within a sphere whose radius is about 0.4 of its atom's shortest bond.", "The values with spin–orbit coupling rest on a further run, with no atom moved and the spins started along c. All the others leave it out.", "The polarisation is averaged over about 0.1 eV.", "r²SCAN can give a metal moments that are too large, or that the real one lacks, and can choose the wrong order."], "caution": "Some of these results are doubtful; see the notes after them.", "values": {"magnetic_order": "ferromagnetic", "kind_of_order_is_decided_in_this_method": true, "net_moment_μB_per_formula_unit": 1.13, "magnetisation_T": 0.16, "site_moments_μB": {"Sc": 0.37, "Ag": 0.04, "Sn": -0.06}, "spin_polarisation_at_fermi_level_percent": 20, "with_spin_orbit": {"sizes_of_spin_moments_μB": {"Sc": 0.37}, "net_spin_moment_μB_per_formula_unit": 1.12}, "without_it_on_the_same_k_points": {"sizes_of_spin_moments_μB": {"Sc": 0.37}, "net_spin_moment_μB_per_formula_unit": 1.12}, "list_of_orders": [{"order": "parallel spins", "energy_meV_per_magnetic_atom": 0}, {"order": "spins opposed in 1/6 of the Sc–Sc pairs at 3.48 Å", "energy_meV_per_magnetic_atom": 19.2}, {"order": "spins opposed in 1/3 of the Sc–Sc pairs at 3.48 Å (0.2 μB on Sc)", "energy_meV_per_magnetic_atom": 24}, {"order": "spins opposed in half of the Sc–Sc pairs at 3.48 Å (0.2 μB on Sc)", "energy_meV_per_magnetic_atom": 25}]}, "structure": {"cell": {"a": 6.968}, "sites": [["Sc", "8c", 0.25, 0.25, 0.25], ["Ag", "4a", 0, 0, 0], ["Sn", "4b", 0.5, 0.5, 0.5]], "relaxed_in": "r²SCAN", "starting_structure": "a calculated one from the Alexandria database"}, "ground_state": {"method": "r²SCAN", "program": "dft", "energy_above_hull_meV_per_atom": 73}, "notes_on_the_results": {"notes": ["By their coarse meshes of k-points, the list's energies can be several meV off.", "This is the lowest state found from eight collinear starts. The list's distances and energies, per Sc, are from rougher runs with fewer k-points, on the structure relaxed from parallel spins. With the two compared states relaxed and with the full k-points, the best other state (spins opposed in 1/3 of the pairs at 3.48 Å) lies 18.4 meV per Sc higher. The list leaves out further states, from +29 up."]}}